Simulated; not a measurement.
{"formula": "Pd3Cu2In", "space_group": "Cmmm", "property": "Bader charges", "method": {"name": "r²SCAN, with Bader's analysis of the density", "program": "our DFT code", "known_error": "In our tests on over 100 crystals, our DFT code's and VASP's mean charges of an element differed by 0.01 e in the median, and by about 0.3 e at most, in perchlorates, where our DFT code's match a calculation with all the electrons."}, "notes": ["Sites are numbered by element in the order of the structure's list, and are given only where an element's atoms differ by 0.05 e or more.", "A Bader charge is not an oxidation state: in a salt it's usually smaller, and in an alloy it also counts how the atoms share the space.", "Our own script averages the atoms' charges, and gives any maximum of the density on a bond between two like atoms of a non-metal or metalloid to those atoms.", "Electrons between the atoms, as in an electride, count as an atom's unless the density has a maximum there."], "structure": {"cell": {"a": 4.175, "b": 12.509, "c": 6.683}, "sites": [["Pd", "4k", 0, 0, 0.2264], ["Pd", "8n", 0, 0.3346, 0.2365], ["Cu", "2b", 0.5, 0, 0], ["Cu", "2c", 0.5, 0, 0.5], ["Cu", "4i", 0, 0.1693, 0], ["In", "4j", 0, 0.1569, 0.5]], "relaxed_in": "r²SCAN", "starting_structure": "a calculated one from the Alexandria database"}, "values": {"mean_charges_e": {"Pd": -0.38, "Cu": 0.21, "In": 0.73}, "charges_of_unlike_sites_e": {"Cu1": 0.22, "Cu2": 0.16, "Cu3": 0.22}, "mean_basin_volumes_Å3": {"Pd": 16.5, "Cu": 11.5, "In": 14.8}}, "ground_state": {"method": "r²SCAN", "program": "our DFT code", "energy_above_hull_meV_per_atom": 19, "magnetic_order": "none"}, "run_times": {"this_property": ["Our DFT code, r²SCAN single point with Bader charges (12 atoms, 480 k-points): 62 s on 4 vCPUs (AMD EPYC)."]}}